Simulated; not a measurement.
{"title": "Selective deposition: a molecule's loss from a full layer of aniline on bare Cu(111), by H₂O [water]", "notation": "A star marks what is bound to the surface. Where an atom or a bond is called the face's, it may be the layer's.", "scope": "Only a few sorts of loss were searched, and “the by-product” is whatever leaves the layer. The co-reactant has to react within the layer. Any that splits elsewhere on the metal and diffuses in is left out. No other isomer of what leaves was searched.", "series": [{"series": "Selective deposition: a molecule's loss from a layer of aniline on each surface, by H₂O [water]", "what_changes": "the surface"}, {"series": "Selective deposition: a molecule's loss from a layer of each inhibitor on bare Cu(111), by H₂O [water]", "what_changes": "the inhibitor"}, {"series": "Selective deposition: a molecule's loss from a layer of aniline on bare Cu(111), by each co-reactant", "what_changes": "the co-reactant"}], "method": {"slab": "The slab was cut from the bulk crystal, with 4 atomic layers. The lowest 2 are held at the bulk's places. Its pattern was then repeated in a wider cell. It carries a layer of C₆H₆N from aniline, held by N–Cu bonds (aniline → C₆H₆N* + ½ H₂), with 8 in the cell, or 5.4 per nm². Learned potentials proposed that packing, and it's full by our own criterion. For each sort of loss up to three molecules were tried, from the half that the potential finds better held (or the nearest pairs, for a disulfide), and the easiest is given. A weaker one may go sooner, and the last ones later. For this record DFT relaxed all but the 54 held atoms of the slab's 212 (Cu₁₀₈C₄₈H₄₈N₈), in a periodic cell of 13.08 by 13.08 Å at 120° (1.48 nm²) that is 27.5 Å high.", "dft": "Plane-wave PAW DFT, with a cutoff of 540 eV (around which the plane waves fade out), a 2×2 mesh of k-points shifted from Γ by 0.5 and 0.5 of a step, Gaussian smearing of 0.2 eV and a dipole correction. Each gas is one molecule in a box, at the same cutoff. Structures were converged on r²SCAN+rVV10's own forces, to 0.03 eV/Å unless a doubt says otherwise, by our optimiser, in which a learned potential only chooses the next point. Each energy is then a single point with a search for lower electronic states, magnetic ones included. The values in optB88-vdW, rev-vdW-DF2 and RPBE are such single points on r²SCAN+rVV10's structures, and not those methods' own minima or saddles. RPBE has no dispersion term, so can put a state that dispersion binds, as it does a large adsorbed molecule, far too high.", "search_for_poses": "The bound state is the lowest unreacted one that the searches for reactions met, so only places near the reacting sites were tried.", "search_for_reactions": "The sorts of reaction were chosen by rule, from the molecule's groups and the face's sites. Each was searched with the potential PET-MAD (PET-MAD-S 1.6, learned from r²SCAN without spin), with D3(BJ) added, from many docked starts at a few sites of each kind, by climbing from half-made bonds and by driving them. DFT followed the likeliest paths of the likeliest sorts, going by their tops and by how firmly their products are held. A product is its own path's, and a lower one may lie at another site. A saddle has a negative curvature in DFT, and was followed down on both sides. No barrier was searched for between the gas, the bound state and a path's own start. A lower path, or another reaction altogether, may exist.", "warnings": "The optimiser's points go through the program's interface for dynamics, which can warn of a trajectory's energy whenever the search jumps to an unrelated structure. A real change of electronic state at a given structure shows against its single point, and is then listed as a doubt.", "states": "All of these are r²SCAN+rVV10's, unless a key names another method. An atom's number is its place in the cell, and a bonded neighbour is any atom within about 1.3 times the sum of the covalent radii, which at a saddle can be a mere contact. Energies count from the surface before the step, with any arriving gas far away. An imaginary wavenumber is from DFT's curvature along a direction that the optimiser's model gave, so its size is a lower limit. Where a molecule has no bound empty level, its LUMO is a state of its box. A d band's centre is taken from 10 eV below the Fermi level to 5 eV above. The dipole is the whole cell's, and is positive where its positive end is on top. Lists of vibrations hold the other atoms still, and so can give a smaller imaginary one. Positions are those of the molecule and the atoms that hold it, with the vacuum along +z."}, "known_errors": ["This method's transition states missed our check against measurements: r²SCAN+rVV10 put 18 of 19, mostly of small molecules on silicon and metals, lower against the gas than experiments do, and was off by 0.38 eV on average (76% of their mean size, or 3.7 decades in a rate at 250 °C), and rev-vdW-DF2 by 0.30 eV (59%). A second check judged r²SCAN+rVV10's mean errors by pass marks that we fixed beforehand. Its measurements are mostly of small molecules, and its desorptions mostly of weakly bound ones, near 200 K. The 55 free-energy barriers to desorption from metals were 22% off, mostly too high, which passes, but is no better than guessing one value for all (rev-vdW-DF2 was 30% off, mostly too low, and misses). Without Au and Ag r²SCAN+rVV10's error is 32%, which would miss. The 31 on bare oxides and graphite were 18% off, which passes (rev-vdW-DF2 was 29% off, and misses). The 20 prefactors of desorption were 1.5 decades off, mostly too high, which only just passes, but is no better than guessing one value for all. The 16 free-energy barriers to a first reaction on metals were 26% off, mostly too low, which misses (rev-vdW-DF2 was 26% off, mostly too low, and misses). The 14 free-energy barriers to a layer's decomposition on metals were 51% off, mostly too high, which misses, and is no better than guessing one value for all (rev-vdW-DF2 was 50% off, and misses). The worst was four times too high, in a perfect layer that left its fragments no free site, and 3 more layers gave no value. The 10 chances that a precursor reacts at a collision were 4.2 decades off, too high in 8, which misses, and is no better than guessing one value for all (rev-vdW-DF2 was 4.0 decades off, too high in 8, and misses). About half of those references are our estimates from the dose that saturates a face, whereas the calculation is for its best site. The 12 chances that H₂ or CH₄ reacts at a collision with a metal were 1.6 decades off, too high in 12, which passes (rev-vdW-DF2 was 1.0 decades off, too high in 10, and passes). The 43 full layers' densities were 27% off, which misses. On metals the outcome was right for 42 of 43 molecules that react on heating, and 18 of 27 that leave whole, which misses. Another 5 of its slowest cases hadn't ended. No rate was checked for a precursor of Mo, Ru or Hf, on a native oxide, or for any precursor on a layer.", "Outside the rates, energies are electronic ones, extrapolated to no smearing, with no zero-point, thermal or entropy terms and no spin–orbit coupling. They hold for this slab and coverage, and the slab's size wasn't varied for this case.", "The layer is one small, perfect patch, and its neighbours' rearranging adds noise to every energy. A molecule beside a gap, a step or an earlier loss may go much sooner. One that has made further bonds to the face or to its neighbours, which this layer leaves out, may go much later.", "These are calculated steps on ideal slabs, and no forecast of whether or where a film grows, even where the methods agree. A rule that we built on such steps called 22 of 50 published cases of selective deposition rightly (44%), where always saying “no selectivity” gets 25."], "doubts": ["Some of these results are doubtful; see the notes after them."], "binding": {"reference": "The binding counts from another form of the surface, 0.04 eV below the prepared one in r²SCAN+rVV10, which was met in this search, so that the surface's own rearrangement isn't taken for binding. “The surface alone” below is that form, whose levels and dipole can differ from the prepared one's.", "value": {"quantity": "adsorption energy, which is negative where it binds. With its sign turned it's the barrier to desorption, if none lies in the way of adsorption", "eV": {"r²SCAN+rVV10": -0.21, "optB88-vdW": -0.03, "rev-vdW-DF2": 0.0, "RPBE": 0.82}, "agreement": "The slab's 3 methods with dispersion span 0.21 eV, or 100% of r²SCAN+rVV10's value. RPBE, without dispersion, has the opposite sign to r²SCAN+rVV10."}, "held_by": "1 bond between its O and the face's Cu and 1 hydrogen bond between its O and the face's H", "shortest_distances_Å": {"its O to the face's Cu": 2.04, "its O to the face's H": 2.22}, "states": {"the surface alone": {"bonded_neighbours_Å": {"Cu82": "9 Cu at 2.45 to 2.52", "C141": "H147 1.10, C140 1.39, C136 1.40"}, "bader_charges_e": {"Cu82": -0.01, "C141": -0.07}, "work_function_eV": 3.86, "d_band_centres_from_the_fermi_level_eV": {"Cu82": -2.76}, "dipole_e_Å": 0.89}, "the free molecule": {"bonded_neighbours_Å": {"O213": "H214 0.96, H215 0.96", "H214": "O213 0.96"}, "bader_charges_e": {"O213": -1.13, "H214": 0.57}, "homo_lumo_gap_eV": {"r²SCAN+rVV10": 7.22}}, "the bound molecule": {"bonded_neighbours_Å": {"Cu82": "O213 2.04, 9 Cu at 2.49 to 2.55", "C141": "H147 1.09, C140 1.39, C136 1.40", "O213": "H214 0.97, H215 0.98, Cu82 2.04", "H214": "O213 0.97"}, "bader_charges_e": {"Cu82": 0.17, "C141": -0.1, "O213": -1.21, "H214": 0.61, "sum over the atoms from the gas": 0.0}, "work_function_eV": 3.74, "dipole_e_Å": 0.98}}, "vibrations": {"method": "r²SCAN+rVV10, harmonic, with imaginary wavenumbers written as negative", "moving_atoms": "H2O", "zero_point_energy_less_the_reactants_eV": 0.1, "wavenumbers_per_cm": [3597, 3505, 1599, 612, 501, 390, 335, 278, 148]}, "positions_Å": "Cu82 -1.46 5.00 12.13; C136 -2.19 8.75 15.04; C140 -1.24 6.86 16.24; C141 -1.51 7.53 15.05; H147 -1.12 7.14 14.10; O213 -1.81 4.84 14.13; H214 -2.16 5.61 14.61; H215 -1.07 4.50 14.67"}, "reactions": [{"sort": "the group's replacement by the co-reactant", "equation": "C₆H₆N* + H₂O → aniline + OH*", "reacting_bonds": {"where_the_path's_search_began": "at a Cu atom bonded to nine Cu and one N, for the first molecule that was tried", "bonds_to_form": ["H214–N122"], "bonds_to_break": ["O213–H214"], "pairs_that_the_search_drew_together": ["O213–Cu99"], "bonds_free_to_break_or_stay": ["N122–Cu99", "N122–Cu108"]}, "outcome": "One saddle was found on the path. The product has a lower form, which a learned potential found and DFT relaxed, and the way to it wasn't calculated.", "reference": "Its energies count from another form of the surface, 0.04 eV below the prepared one in r²SCAN+rVV10.", "values": [{"quantity": "barrier, from the bound molecule to the highest saddle", "eV": {"r²SCAN+rVV10": 0.32, "optB88-vdW": 0.24, "rev-vdW-DF2": 0.24, "RPBE": 0.2}, "agreement": "The slab's 3 methods with dispersion span 0.08 eV, or 25% of r²SCAN+rVV10's value."}, {"quantity": "energy of the highest saddle, from the reactants apart", "eV": {"r²SCAN+rVV10": 0.11, "optB88-vdW": 0.2, "rev-vdW-DF2": 0.24, "RPBE": 1.01}, "agreement": "The slab's 3 methods with dispersion agree on the sign, and span 0.13 eV, or 118% of r²SCAN+rVV10's value. RPBE, without dispersion, has the same sign as r²SCAN+rVV10."}, {"quantity": "reaction energy with all the products on the surface, from the reactants apart", "eV": {"r²SCAN+rVV10": -0.04, "optB88-vdW": 0.0, "rev-vdW-DF2": 0.08, "RPBE": 0.79}, "agreement": "The slab's 3 methods with dispersion disagree on the sign, and span 0.12 eV, about a value near zero. RPBE, without dispersion, has the opposite sign to r²SCAN+rVV10."}, {"quantity": "reaction energy with the by-product in the gas, from the reactants apart", "eV": {"r²SCAN+rVV10": 0.24, "optB88-vdW": 0.34, "rev-vdW-DF2": 0.18, "RPBE": -1.72}, "agreement": "The slab's 3 methods with dispersion agree on the sign, and span 0.16 eV, or 67% of r²SCAN+rVV10's value. RPBE, without dispersion, has the opposite sign to r²SCAN+rVV10."}, {"quantity": "the same, with the product in its settled form", "eV": {"r²SCAN+rVV10": 0.1, "optB88-vdW": 0.17, "rev-vdW-DF2": 0.03, "RPBE": -1.97}, "agreement": "The slab's 3 methods with dispersion agree on the sign, and span 0.14 eV, about a value near zero. RPBE, without dispersion, has the opposite sign to r²SCAN+rVV10."}, {"quantity": "desorption energy of the by-product, which includes the surface's relaxation afterwards, with no barrier searched for", "eV": {"r²SCAN+rVV10": 0.28, "optB88-vdW": 0.33, "rev-vdW-DF2": 0.1, "RPBE": -2.51}, "agreement": "The slab's 3 methods with dispersion agree on the sign, and span 0.23 eV, or 82% of r²SCAN+rVV10's value. RPBE, without dispersion, has the opposite sign to r²SCAN+rVV10."}], "states": [{"state": "the path's start", "is": "a minimum", "energy_eV": -0.21, "lengths_Å": {"H214–N122": 2.82, "O213–H214": 0.97, "O213–Cu99": 3.03, "N122–Cu99": 2.02, "N122–Cu108": 2.1}, "bonded_neighbours_Å": {"Cu99": "N122 2.02, 9 Cu at 2.45 to 2.57", "Cu108": "N122 2.10, 9 Cu at 2.45 to 2.62", "N122": "H129 1.02, C123 1.40, Cu99 2.02, Cu108 2.10", "O213": "H214 0.97, H215 0.98, Cu82 2.04", "H214": "O213 0.97"}, "bader_charges_e": {"Cu99": 0.19, "Cu108": 0.19, "N122": -1.2, "O213": -1.21, "H214": 0.61, "sum over the atoms from the gas": 0.0}, "work_function_eV": 3.74, "dipole_e_Å": 0.98, "other_bonds_since_the_reactants": "Cu82–O213 formed"}, {"state": "the saddle", "is": "a saddle", "energy_eV": 0.11, "lengths_Å": {"H214–N122": 1.31, "O213–H214": 1.18, "O213–Cu99": 2.89, "N122–Cu99": 2.01, "N122–Cu108": 3.13}, "angles_deg": {"O213–H214–N122": 164, "Cu99–N122–H214": 85, "Cu108–N122–H214": 135}, "imaginary_wavenumber_per_cm": 899, "bonded_neighbours_Å": {"Cu99": "N122 2.01, 9 Cu at 2.43 to 2.66", "Cu108": "9 Cu at 2.43 to 2.55", "N122": "H129 1.02, H214 1.31, C123 1.41, Cu99 2.01", "O213": "H215 0.97, H214 1.18, Cu82 1.93", "H214": "O213 1.18, N122 1.31"}, "bader_charges_e": {"Cu99": 0.2, "Cu108": 0.01, "N122": -1.21, "O213": -1.21, "H214": 0.58}, "work_function_eV": 3.82, "dipole_e_Å": 0.92, "other_bonds_since_the_reactants": "Cu82–O213 formed"}, {"state": "the path's end", "is": "a minimum", "energy_eV": -0.04, "lengths_Å": {"H214–N122": 1.05, "O213–H214": 1.66, "O213–Cu99": 2.94, "N122–Cu99": 2.11, "N122–Cu108": 3.16}, "bonded_neighbours_Å": {"Cu99": "N122 2.11, 9 Cu at 2.43 to 2.66", "Cu108": "9 Cu at 2.43 to 2.55", "N122": "H129 1.02, H214 1.05, C123 1.44, Cu99 2.11", "O213": "H215 0.97, Cu82 1.88", "H214": "N122 1.05"}, "bader_charges_e": {"Cu99": 0.18, "Cu108": 0.0, "N122": -1.17, "O213": -1.18, "H214": 0.49}, "work_function_eV": 3.78, "dipole_e_Å": 0.95, "other_bonds_since_the_reactants": "Cu82–O213 formed"}, {"state": "the surface after the step", "is": "a minimum", "lengths_Å": {"O213–Cu99": 1.98}, "bonded_neighbours_Å": {"Cu99": "O213 1.98, 9 Cu at 2.42 to 2.66", "Cu108": "9 Cu at 2.44 to 2.51", "O213": "H215 0.97, Cu99 1.98, Cu82 2.02, Cu94 2.06"}, "bader_charges_e": {"Cu99": 0.19, "Cu108": -0.02, "O213": -1.22}, "work_function_eV": 3.89, "dipole_e_Å": 0.87, "other_bonds_since_the_reactants": "Cu82–O213 and Cu94–O213 formed"}, {"state": "the leaving gas", "is": "a molecule of C₆H₇N", "lengths_Å": {"H214–N122": 1.01}, "bonded_neighbours_Å": {"N122": "H214 1.01, H129 1.01, C123 1.39", "H214": "N122 1.01"}, "bader_charges_e": {"N122": -1.15, "H214": 0.39}, "homo_lumo_gap_eV": {"r²SCAN+rVV10": 4.29}}, {"state": "the settled product", "bonded_neighbours_Å": {"Cu99": "O213 2.00, 9 Cu at 2.45 to 2.64", "Cu108": "O213 2.00, 9 Cu at 2.45 to 2.65", "O213": "H215 0.97, Cu99 2.00, Cu108 2.00, Cu89 2.02"}, "bader_charges_e": {"Cu99": 0.21, "Cu108": 0.2, "O213": -1.21}, "work_function_eV": 3.86, "dipole_e_Å": 0.89}], "vibrations_at_its_top": {"method": "r²SCAN+rVV10, harmonic, with imaginary wavenumbers written as negative", "moving_atoms": "C6H9NO", "zero_point_energy_less_the_reactants_eV": 0.0, "wavenumbers_per_cm": [3704, 3469, 3272, 3212, 3184, 3170, 3144, 2983, 1626, 1607, 1577, 1519, 1481, 1440, 1411, 1383, 1360, 1259, 1241, 1192, 1169, 1098, 1048, 1014, 1004, 985, 903, 847, 830, 821, 778, 711, 696, 642, 638, 605, 572, 525, 492, 436, 425, 393, 261, 249, 195, 182, 129, 124, 115, 83, -910]}, "positions_Å": {"the saddle": "Cu82 -1.44 4.98 12.11; Cu99 -3.78 6.24 12.24; Cu108 -5.84 7.52 12.09; N122 -3.96 6.24 14.24; C123 -4.59 5.52 15.28; C124 -4.45 5.98 16.60; C125 -4.84 5.20 17.67; C126 -5.42 3.95 17.46; C127 -5.61 3.51 16.15; C128 -5.21 4.29 15.08; H129 -3.80 7.19 14.56; H130 -3.98 6.94 16.78; H131 -4.70 5.57 18.68; H132 -5.73 3.32 18.29; H133 -6.08 2.55 15.97; H134 -5.35 3.92 14.06; O213 -1.91 4.89 13.98; H214 -2.80 5.62 14.22; H215 -1.23 4.74 14.65", "the surface after the step": "Cu82 -1.40 4.99 12.13; Cu94 -3.79 3.77 12.03; Cu99 -3.70 6.32 12.09; Cu108 -5.83 7.52 12.08; O213 -2.95 5.05 13.42; H215 -2.94 5.44 14.31"}}], "rates": {"about": "Rates are by transition-state theory, from each named method's energies on r²SCAN+rVV10's structures, with a value for each temperature. The spread is the range of the methods' logarithms. rev-vdW-DF2 and optB88-vdW are close kin, so their agreement shows little. Gases are ideal, with their translation, rigid rotation, symmetry number and spin. Calculated vibrations are r²SCAN+rVV10's harmonic ones, of the whole molecule and of the surface's light atoms that it engages. A small imaginary one counts as real, and any under 50 cm⁻¹ is raised to that. Every site is taken to cover 0.2 nm², to match the calculated one, to ignore its neighbours and to trap each molecule that strikes it while it's empty. Desorption follows from that by detailed balance. “At once” marks a constant over kT/h, about 10¹³ s⁻¹, where this theory fails and no spread is given. A reaction's rate is how fast an unreacted site is converted for good, if that were its only reaction. A layer's group that leaves as a molecule counts as lost only once it's in the gas. The rate includes the wait for a molecule, so it can't exceed the collisions, and methods that all reach that limit may still differ on the barrier. Tunnelling, other conformers and a weakly bound molecule's free gliding are left out, so the spread isn't the whole error. These are single steps on an ideal face, and not rates of growth.", "celsius": [150, 250, 350, 450], "gas_pressure_Pa": 10, "log10_collisions_with_a_site_per_second": [4.8, 4.7, 4.7, 4.7], "the_whole_molecule": {"vibrations": "calculated", "entropy_of_adsorption_J_per_mol_K_at_250_C_and_1_bar": -152, "desorption": {"log10_rate_constant_per_second": {"r²SCAN+rVV10": ["at once", "at once", "at once", "at once"], "rev-vdW-DF2": ["at once", "at once", "at once", "at once"], "optB88-vdW": ["at once", "at once", "at once", "at once"]}}, "log10_share_of_sites_taken_if_it_did_not_react": {"r²SCAN+rVV10": [-10.4, -10.7, -10.9, -11.0], "rev-vdW-DF2": [-12.9, -12.7, -12.6, -12.5], "optB88-vdW": [-12.5, -12.4, -12.3, -12.2], "spread": [2.5, 2.0, 1.7, 1.5]}}, "reactions": [{"equation": "C₆H₆N* + H₂O → aniline + OH*", "vibrations": "calculated", "over_its_transition_state_from_the_bound_molecule": {"log10_prefactor_per_second_at_250_C": 12.7, "arrhenius_activation_energy_eV_at_250_C": {"r²SCAN+rVV10": 0.23, "rev-vdW-DF2": 0.15, "optB88-vdW": 0.14}, "log10_rate_constant_per_second": {"r²SCAN+rVV10": [10.0, 10.5, 10.9, 11.1], "rev-vdW-DF2": [11.0, 11.3, 11.5, 11.7], "optB88-vdW": [11.0, 11.3, 11.6, 11.7], "spread": [1.0, 0.8, 0.7, 0.6]}}, "log10_reverse_rate_constant_per_second": {"r²SCAN+rVV10": [12.3, 12.4, 12.4, 12.5], "rev-vdW-DF2": [12.1, 12.2, 12.3, 12.4], "optB88-vdW": [11.6, 11.9, 12.0, 12.1], "spread": [0.7, 0.5, 0.4, 0.4]}, "desorption_of_its_by_product": "at once", "log10_chance_that_a_colliding_molecule_reacts_before_it_leaves": {"r²SCAN+rVV10": [-5.1, -4.9, -4.7, -4.5], "rev-vdW-DF2": [-6.7, -6.1, -5.7, -5.4], "optB88-vdW": [-6.2, -5.8, -5.4, -5.2], "spread": [1.6, 1.2, 1.0, 0.9]}, "log10_rate_per_site_per_second": {"r²SCAN+rVV10": [-0.3, -0.1, 0.0, 0.1], "rev-vdW-DF2": [-1.9, -1.4, -1.0, -0.8], "optB88-vdW": [-1.5, -1.0, -0.7, -0.5], "spread": [1.6, 1.3, 1.0, 0.9]}}]}, "notes_on_the_results": {"doubts": ["The layer is crowded, in that its weakest molecule gains 0.6 eV less than a lone one in r²SCAN+rVV10. Any one molecule's loss can relieve that, so a fast loss may only thin the layer."]}, "run_times": ["r²SCAN+rVV10 relaxation, with the learned potential PET-MAD choosing the steps, 6 runs (201 to 215 atoms): 221 to 748 s each on 16 vCPUs (AMD EPYC, Intel Xeon).", "r²SCAN+rVV10 single point, with a search for lower electronic states, 9 runs (201 to 215 atoms): 1,371 to 1,977 s each on 16 vCPUs (AMD EPYC).", "r²SCAN+rVV10 relaxation of a molecule in the DFT code, with the learned potential PET-MAD choosing the steps, 2 runs (3 to 14 atoms): 14 to 36 s each on 8 vCPUs (AMD EPYC).", "r²SCAN+rVV10 single point of a molecule in the DFT code, with a search for lower electronic states, 2 runs (3 to 14 atoms): 15 to 62 s each on 8 vCPUs (AMD EPYC).", "search for the step's paths with the learned potential PET-MAD and D3(BJ) (215 atoms): 8,590 s on 32 vCPUs (AMD EPYC).", "r²SCAN+rVV10 search for saddles and their ends in the DFT code, with the learned potential PET-MAD choosing the steps (215 atoms): 2,344 s on 16 vCPUs (AMD EPYC).", "anneals by molecular dynamics, and relaxations with a learned potential, and not DFT (201 atoms): 64 s on one shared H100.", "rev-vdW-DF2 single point, with a search for lower electronic states, 2 runs (201 to 212 atoms): 897 to 915 s each on 16 vCPUs (AMD EPYC).", "optB88-vdW single point, with a search for lower electronic states, 2 runs (201 to 212 atoms): 954 to 1,257 s each on 16 vCPUs (AMD EPYC, Intel Xeon).", "RPBE single point, with a search for lower electronic states, 2 runs (201 to 212 atoms): 699 to 851 s each on 16 vCPUs (AMD EPYC, Intel Xeon).", "rev-vdW-DF2 single point of a molecule in the DFT code, with a search for lower electronic states, 2 runs (3 to 14 atoms): 9 to 41 s each on 8 vCPUs (AMD EPYC, Intel Xeon).", "optB88-vdW single point of a molecule in the DFT code, with a search for lower electronic states, 2 runs (3 to 14 atoms): 16 to 43 s each on 8 vCPUs (AMD EPYC, Intel Xeon).", "RPBE single point of a molecule in the DFT code, with a search for lower electronic states, 2 runs (3 to 14 atoms): 6 to 26 s each on 8 vCPUs (AMD EPYC, Intel Xeon).", "rev-vdW-DF2 single points on 4 structures in the DFT code, with a search for lower electronic states (215 atoms): 4,998 s on 16 vCPUs (Intel Xeon).", "optB88-vdW single points on 4 structures in the DFT code, with a search for lower electronic states (215 atoms): 4,050 s on 16 vCPUs (AMD EPYC).", "RPBE single points on 4 structures in the DFT code, with a search for lower electronic states (215 atoms): 3,528 s on 16 vCPUs (AMD EPYC).", "r²SCAN+rVV10 force constants by finite differences in the DFT code, 7 runs (201 to 215 atoms): 1,514 to 6,504 s each on 16 vCPUs (AMD EPYC, Intel Xeon).", "r²SCAN+rVV10 force constants by finite differences in the DFT code, 2 runs (3 to 14 atoms): 57 to 543 s each on 8 vCPUs (AMD EPYC)."]}